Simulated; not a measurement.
{"formula": "Mg4VO5", "space_group": "I4/m", "property": "electric field gradients and quadrupole couplings", "method": {"name": "r²SCAN+U (U = 1 eV on V)", "program": "dft", "known_error": "In our tests on 74 crystals, none a known magnet or with a U, 83 quadrupole couplings lay typically 10% from the measured ones, but small ones can be far off, and in four salts with nearly degenerate d orbitals Fe's Mössbauer splittings were mostly 1.6 to 3 times too large."}, "notes": ["The gradients are for atoms at rest. Vzz is the tensor's principal value of largest size. A coupling is the size of eQVzz/h, for the isotope's tabulated quadrupole moment Q (Stone, IAEA, INDC(NDS)-0833, 2021). A site's number counts its element's sites in the structure's order.", "The gradients are those of the magnetic state, whose order, uneven filling of the orbitals or slight distortion can give a site a gradient or an asymmetry that the structure's symmetry forbids. Where it makes a site's atoms differ, the largest is given. An NQR line leaves out the hyperfine field of that order, which would split it.", "The remaining notes are on the crystal's structure and ground state.", "A non-collinear magnetic order, of which none was calculated, may be lower.", "In our tests on oxides, the gap in r²SCAN with a U missed measured ones by 0.5 eV on average, and was about as often too wide as too narrow.", "r²SCAN+U can choose the wrong magnetic order, or give one to a crystal that really has none."], "caution": "The crystal's structure or ground state is in some doubt; see the notes after the results.", "structure": {"cell": {"a": 6.692, "c": 4.237}, "sites": [["Mg", "8h", 0.1995, 0.3988, 0], ["V", "2a", 0, 0, 0], ["O", "2b", 0, 0, 0.5], ["O", "8h", 0.1035, 0.6944, 0]], "relaxed_in": "r²SCAN+U (U = 1 eV on V)", "starting_structure": "a calculated one from the Alexandria database"}, "values": {"sites": {"Mg": {"Vzz_1e21_V_per_m2": -0.35, "asymmetry": 0.29, "isotope": "25Mg", "quadrupole_coupling_size_MHz": 1.7, "highest_NQR_line_MHz": 0.501}, "V": {"Vzz_1e21_V_per_m2": -1.02, "asymmetry": 0.0, "Vzz_axis": "along c (towards a neighbouring O)", "isotope": "51V", "quadrupole_coupling_size_MHz": 1.29, "highest_NQR_line_MHz": 0.276}, "O1": {"Vzz_1e21_V_per_m2": 1.96, "asymmetry": 0.0, "isotope": "17O", "quadrupole_coupling_size_MHz": 1.21, "highest_NQR_line_MHz": 0.364}, "O2": {"Vzz_1e21_V_per_m2": 1.09, "asymmetry": 0.02, "isotope": "17O", "quadrupole_coupling_size_MHz": 0.677, "highest_NQR_line_MHz": 0.203}}}, "ground_state": {"method": "r²SCAN+U", "program": "dft", "energy_above_hull_meV_per_atom": 12, "magnetic_order": "antiferromagnetic"}, "notes_on_the_results": {"notes": ["By Löwdin's projections, V's d orbitals hold 3.71 electrons, and dxy + dx²−y² − (dxz + dyz)/2 − dz² is −0.01, with z along the axis of Vzz. These counts move charge from anions to cations, so they compare only between sites with like neighbours, and to about 0.03 electron. A positive imbalance makes Vzz more positive, but uneven p orbitals, which aren't counted, often outweigh it.", "The remaining notes are on the crystal's structure and ground state.", "The lowest calculated mixture of competing phases rests on the fitted energy of V, with which that metal's compounds are usually off by 0.1 eV for each of its atoms, and seldom by over 0.3. Alloys and other metal-rich compounds of V are left out in r²SCAN+U, and one of them might lower the mixture."]}, "run_times": {"this_property": ["r²SCAN+U single point with electric field gradients (40 atoms, 96 k-points, spin-polarised): 17 s on 16 vCPUs (AMD EPYC).", "r²SCAN+U single point (40 atoms, 96 k-points, spin-polarised): 30 s on 16 vCPUs (AMD EPYC).", "Together these used 13 vCPU-minutes."]}}